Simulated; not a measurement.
{"formula": "Ba4InIr3O12", "space_group": "C2/m", "property": "surface energy and work function", "of": {"face": "(0 0 1)", "terminations": ["In, with O at 1.01 Å beneath it as cut", "O, with BaO2 at 0.31 Å beneath it as cut"]}, "method": {"name": "r²SCAN on a slab", "program": "dft", "known_error": "In our r²SCAN tests on four faces of Fe and Ni, work functions were 0.25 to 1.0 eV too low, and Fe's mean surface energy matched measurement; other magnets' are untested."}, "notes": ["The slab was started in the crystal's magnetic order, and no other was tried at the face.", "The surface stress is rough: in our test on one face of a metal, it went from 0.8 to 1.9 N/m with the mesh and the thickness.", "The moments are sizes, for each element's outermost atoms, however deep those lie. Each is within a sphere whose radius is about 0.4 of its atom's shortest bond, so a change in that bond at the face changes the value by that alone.", "The cut breaks 20.4 Ba–O (2.75 to 3.14 Å) and 10.2 In–O (2.14 to 2.15 Å) bonds per nm², for the two new faces together.", "The slab's two sides differ, so its energy and stress are their means, and any pair of numbers is in the order of the terminations.", "The slab is bare and stoichiometric. A learned potential (PET-OMat) chose its cut and starting positions, from which r²SCAN relaxed it, with its middle held. A reconstruction may have been missed, and no other thickness was tried.", "The values leave out spin–orbit coupling.", "The remaining notes are on the crystal's structure and ground state.", "The ground state's band edges weren't searched for again with spin–orbit coupling, so its gap with that may be too wide. The ground state's two gaps alone don't show whether spin–orbit coupling has inverted the bands.", "Without a U, r²SCAN can turn an insulating oxide or halide with moments into a metal.", "The magnetic orders were compared without spin–orbit coupling, which is strong on Ir, and can change which is lowest.", "r²SCAN can give a metal moments that are too large, or that the real one lacks, and can choose the wrong order."], "values": {"mean_surface_energy_J_per_m2": 1.11, "work_function_eV": [4.88, 4.33], "mean_tensile_surface_stress_averaged_over_directions_N_per_m": 0.8, "outer_atoms_move_out_from_slab_middle_A": [{"In": 0.19}, {"O": -0.26}], "moment_within_spheres_of_topmost_atoms_μB": [{"Ir": 0.67}, {"Ir": 0.88}], "their_moment_within_spheres_in_the_crystal_μB": [{"Ir": 0.47}, {"Ir": 0.47}]}, "structure": {"cell": {"a": 10.159, "b": 5.792, "c": 10.41, "beta": 111.26}, "sites": [["Ba", "4i", 0.1295, 0, 0.3806], ["Ba", "4i", 0.2833, 0, 0.8658], ["In", "2a", 0, 0, 0], ["Ir", "2d", 0, 0.5, 0.5], ["Ir", "4i", 0.4223, 0, 0.2395], ["O", "4i", 0.2251, 0, 0.1041], ["O", "4i", 0.3765, 0, 0.6153], ["O", "8j", 0.0212, 0.2584, 0.8623], ["O", "8j", 0.1231, 0.2695, 0.6369]], "relaxed_in": "r²SCAN", "starting_structure": "a guess, made by putting other elements into another crystal's structure, and relaxing or resizing it with learned potentials", "slab": {"atoms": 40, "thickness_A": 19.4, "surface_cell": {"a": 5.79, "b": 5.85, "gamma": 60.3}}}, "ground_state": {"method": "r²SCAN", "program": "dft", "energy_above_hull_meV_per_atom": 0, "magnetic_order": "antiferromagnetic"}, "notes_on_the_results": {"notes": ["Another cut of this face gives 1.09 J/m².", "The remaining notes are on the crystal's structure and ground state.", "The ground state's Fermi level lies about 0.4 eV below a gap of about 0.3 eV, with 4 holes between them for every 40 atoms."]}, "run_times": {"this_property": ["The learned potential PET-OMat, first guess at the structure, which DFT may not use (40 atoms): 9 s on 4 vCPUs (AMD EPYC).", "The learned potential PET-OMat, screening and relaxations of candidate slabs, 5 runs: from 11 s (at most 96 atoms) to 11 min (at most 159 atoms, 8 faces) on 16 vCPUs, summing to 21 min.", "r²SCAN relaxation in a fixed cell, 6 runs (spin-polarised, cell with vacuum): from 2.9 min (40 atoms, 49 k-points, 6 steps) to 25 min (120 atoms, 14 k-points, 9 steps) on 16 vCPUs, summing to 78 min.", "r²SCAN single point, 10 runs (spin-polarised): from 2.8 min (40 atoms, 100 k-points, cell with vacuum) to 16 min (120 atoms, 30 k-points, cell with vacuum) on 16 vCPUs, summing to 88 min.", "Together these used 50 vCPU-hours.", "These runs were for 6 cuts of its faces together."]}}